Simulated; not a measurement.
{"series": "elimination from an adsorbed fragment, as the crystal changes (reaction: SiH₂* → Si* + H₂(g); face: (001)-2×1; cover of the other sites: H; site: neighbouring atoms of two dimers in one row, bridged)", "what_changes": "the crystal", "about": "These values are gathered from the members' own records, and the series may have further members that aren't given here. A pair of members is compared in the methods that have both. The methods disagree on it if two put it in opposite orders, each by more than any stated margin, and it's otherwise too close to tell if one is within that margin. Signs are counted likewise. A percentage is null where the mean size is within the margin. Agreement between methods doesn't show that they're right.", "quantities": [{"quantity": "the barrier from the lowest earlier minimum on the surface to the saddle, in eV", "methods_and_checks": ["Plane-wave PAW DFT on slabs in the DFT code, with no zero-point terms. A learned potential proposed the structures, r²SCAN+rVV10 converged them, and any other method is a single point on those. This sort of step hasn't been checked against measurements. Where 17 of our saddles' energies from the gas were set against experiments, mostly for small molecules on silicon and metals, r²SCAN+rVV10 was off by 0.38 eV on average (70% of their mean size), and too low in 16. On the same structures the error was 0.30 eV (55%) in rev-vdW-DF2, 0.28 eV (51%) in RPBE. RPBE has no dispersion term, so can put a state that dispersion binds, as it does a large adsorbed molecule, far too high. The methods' agreement is therefore also counted without it. A value “on a cluster” is a hybrid's on the slab, corrected to the named method on a cluster that is cut from it, and so isn't independent of that hybrid's."], "members": [{"member": "Ge, bridging neighbouring atoms of two dimers in one row (Ge and Ge)", "r²SCAN+rVV10": 1.96, "CCSD(T) on a cluster": 2.14, "HSE06-D3(BJ)": 1.99, "rev-vdW-DF2": 1.84, "RPBE": 1.86, "ωB97M-V": 2.1}, {"member": "Si, bridging neighbouring atoms of two dimers in one row (Si and Si)", "r²SCAN+rVV10": 1.96, "CCSD(T) on a cluster": 2.13, "HSE06-D3(BJ)": 2.0, "rev-vdW-DF2": 1.85, "RPBE": 1.86, "ωB97M-V": 2.08}], "agreement": {"margin": 0.03, "all methods but CCSD(T) on a cluster and RPBE": {"on_each_member's_sign": {"agree": 2, "disagree": 0}, "on_each_pair's_order": {"agree": 0, "disagree": 0, "too_close_to_tell": 1}}, "all methods": {"on_each_member's_sign": {"agree": 2, "disagree": 0}, "on_each_pair's_order": {"agree": 0, "disagree": 0, "too_close_to_tell": 1}}, "HSE06-D3(BJ) against r²SCAN+rVV10": {"on_each_member's_sign": {"agree": 2, "disagree": 0}, "on_each_pair's_order": {"agree": 0, "disagree": 0, "too_close_to_tell": 1}, "mean_difference": 0.035, "mean_absolute_difference_as_percent_of_the_mean_size": 1.8, "mean_absolute_difference_in_changes_between_members_as_percent_of_their_mean_size": null}, "rev-vdW-DF2 against r²SCAN+rVV10": {"on_each_member's_sign": {"agree": 2, "disagree": 0}, "on_each_pair's_order": {"agree": 0, "disagree": 0, "too_close_to_tell": 1}, "mean_difference": -0.115, "mean_absolute_difference_as_percent_of_the_mean_size": 5.9, "mean_absolute_difference_in_changes_between_members_as_percent_of_their_mean_size": null}, "ωB97M-V against r²SCAN+rVV10": {"on_each_member's_sign": {"agree": 2, "disagree": 0}, "on_each_pair's_order": {"agree": 0, "disagree": 0, "too_close_to_tell": 1}, "mean_difference": 0.13, "mean_absolute_difference_as_percent_of_the_mean_size": 6.6, "mean_absolute_difference_in_changes_between_members_as_percent_of_their_mean_size": null}, "CCSD(T) on a cluster against r²SCAN+rVV10": {"on_each_member's_sign": {"agree": 2, "disagree": 0}, "on_each_pair's_order": {"agree": 0, "disagree": 0, "too_close_to_tell": 1}, "mean_difference": 0.175, "mean_absolute_difference_as_percent_of_the_mean_size": 8.9, "mean_absolute_difference_in_changes_between_members_as_percent_of_their_mean_size": null}, "RPBE against r²SCAN+rVV10": {"on_each_member's_sign": {"agree": 2, "disagree": 0}, "on_each_pair's_order": {"agree": 0, "disagree": 0, "too_close_to_tell": 1}, "mean_difference": -0.1, "mean_absolute_difference_as_percent_of_the_mean_size": 5.1, "mean_absolute_difference_in_changes_between_members_as_percent_of_their_mean_size": null}}}, {"quantity": "the largest rise on the whole way from the reactants to the products, any desorption included, in eV", "methods_and_checks": ["Plane-wave PAW DFT on slabs in the DFT code, with no zero-point terms. A learned potential proposed the structures, r²SCAN+rVV10 converged them, and any other method is a single point on those. This sort of step hasn't been checked against measurements. Where 17 of our saddles' energies from the gas were set against experiments, mostly for small molecules on silicon and metals, r²SCAN+rVV10 was off by 0.38 eV on average (70% of their mean size), and too low in 16. On the same structures the error was 0.30 eV (55%) in rev-vdW-DF2, 0.28 eV (51%) in RPBE. RPBE has no dispersion term, so can put a state that dispersion binds, as it does a large adsorbed molecule, far too high. The methods' agreement is therefore also counted without it. A value “on a cluster” is a hybrid's on the slab, corrected to the named method on a cluster that is cut from it, and so isn't independent of that hybrid's."], "members": [{"member": "Ge, bridging neighbouring atoms of two dimers in one row (Ge and Ge)", "r²SCAN+rVV10": 1.96, "CCSD(T) on a cluster": 2.14, "HSE06-D3(BJ)": 1.99, "rev-vdW-DF2": 1.84, "RPBE": 1.86, "ωB97M-V": 2.1}, {"member": "Si, bridging neighbouring atoms of two dimers in one row (Si and Si)", "r²SCAN+rVV10": 1.96, "CCSD(T) on a cluster": 2.13, "HSE06-D3(BJ)": 2.0, "rev-vdW-DF2": 1.85, "RPBE": 1.86, "ωB97M-V": 2.08}], "agreement": {"margin": 0.03, "all methods but CCSD(T) on a cluster and RPBE": {"on_each_member's_sign": {"agree": 2, "disagree": 0}, "on_each_pair's_order": {"agree": 0, "disagree": 0, "too_close_to_tell": 1}}, "all methods": {"on_each_member's_sign": {"agree": 2, "disagree": 0}, "on_each_pair's_order": {"agree": 0, "disagree": 0, "too_close_to_tell": 1}}, "HSE06-D3(BJ) against r²SCAN+rVV10": {"on_each_member's_sign": {"agree": 2, "disagree": 0}, "on_each_pair's_order": {"agree": 0, "disagree": 0, "too_close_to_tell": 1}, "mean_difference": 0.035, "mean_absolute_difference_as_percent_of_the_mean_size": 1.8, "mean_absolute_difference_in_changes_between_members_as_percent_of_their_mean_size": null}, "rev-vdW-DF2 against r²SCAN+rVV10": {"on_each_member's_sign": {"agree": 2, "disagree": 0}, "on_each_pair's_order": {"agree": 0, "disagree": 0, "too_close_to_tell": 1}, "mean_difference": -0.115, "mean_absolute_difference_as_percent_of_the_mean_size": 5.9, "mean_absolute_difference_in_changes_between_members_as_percent_of_their_mean_size": null}, "ωB97M-V against r²SCAN+rVV10": {"on_each_member's_sign": {"agree": 2, "disagree": 0}, "on_each_pair's_order": {"agree": 0, "disagree": 0, "too_close_to_tell": 1}, "mean_difference": 0.13, "mean_absolute_difference_as_percent_of_the_mean_size": 6.6, "mean_absolute_difference_in_changes_between_members_as_percent_of_their_mean_size": null}, "CCSD(T) on a cluster against r²SCAN+rVV10": {"on_each_member's_sign": {"agree": 2, "disagree": 0}, "on_each_pair's_order": {"agree": 0, "disagree": 0, "too_close_to_tell": 1}, "mean_difference": 0.175, "mean_absolute_difference_as_percent_of_the_mean_size": 8.9, "mean_absolute_difference_in_changes_between_members_as_percent_of_their_mean_size": null}, "RPBE against r²SCAN+rVV10": {"on_each_member's_sign": {"agree": 2, "disagree": 0}, "on_each_pair's_order": {"agree": 0, "disagree": 0, "too_close_to_tell": 1}, "mean_difference": -0.1, "mean_absolute_difference_as_percent_of_the_mean_size": 5.1, "mean_absolute_difference_in_changes_between_members_as_percent_of_their_mean_size": null}}}, {"quantity": "the reaction energy, in eV", "methods_and_checks": ["Plane-wave PAW DFT on slabs in the DFT code, with no zero-point terms. A learned potential proposed the structures, r²SCAN+rVV10 converged them, and any other method is a single point on those. This sort of step hasn't been checked against measurements. Where 17 of our saddles' energies from the gas were set against experiments, mostly for small molecules on silicon and metals, r²SCAN+rVV10 was off by 0.38 eV on average (70% of their mean size), and too low in 16. On the same structures the error was 0.30 eV (55%) in rev-vdW-DF2, 0.28 eV (51%) in RPBE. RPBE has no dispersion term, so can put a state that dispersion binds, as it does a large adsorbed molecule, far too high. The methods' agreement is therefore also counted without it. A value “on a cluster” is a hybrid's on the slab, corrected to the named method on a cluster that is cut from it, and so isn't independent of that hybrid's."], "members": [{"member": "Ge, bridging neighbouring atoms of two dimers in one row (Ge and Ge)", "r²SCAN+rVV10": 1.26, "CCSD(T) on a cluster": 1.31, "HSE06-D3(BJ)": 1.27, "rev-vdW-DF2": 1.04, "RPBE": 0.99, "ωB97M-V": 1.38}, {"member": "Si, bridging neighbouring atoms of two dimers in one row (Si and Si)", "r²SCAN+rVV10": 1.3, "CCSD(T) on a cluster": 1.39, "HSE06-D3(BJ)": 1.34, "rev-vdW-DF2": 1.15, "RPBE": 1.07, "ωB97M-V": 1.46}], "agreement": {"margin": 0.03, "all methods but CCSD(T) on a cluster and RPBE": {"on_each_member's_sign": {"agree": 2, "disagree": 0}, "on_each_pair's_order": {"agree": 1, "disagree": 0}}, "all methods": {"on_each_member's_sign": {"agree": 2, "disagree": 0}, "on_each_pair's_order": {"agree": 1, "disagree": 0}}, "HSE06-D3(BJ) against r²SCAN+rVV10": {"on_each_member's_sign": {"agree": 2, "disagree": 0}, "on_each_pair's_order": {"agree": 1, "disagree": 0}, "mean_difference": 0.025, "mean_absolute_difference_as_percent_of_the_mean_size": 2.0, "mean_absolute_difference_in_changes_between_members_as_percent_of_their_mean_size": 75.0}, "rev-vdW-DF2 against r²SCAN+rVV10": {"on_each_member's_sign": {"agree": 2, "disagree": 0}, "on_each_pair's_order": {"agree": 1, "disagree": 0}, "mean_difference": -0.185, "mean_absolute_difference_as_percent_of_the_mean_size": 14.5, "mean_absolute_difference_in_changes_between_members_as_percent_of_their_mean_size": 175.0}, "ωB97M-V against r²SCAN+rVV10": {"on_each_member's_sign": {"agree": 2, "disagree": 0}, "on_each_pair's_order": {"agree": 1, "disagree": 0}, "mean_difference": 0.14, "mean_absolute_difference_as_percent_of_the_mean_size": 10.9, "mean_absolute_difference_in_changes_between_members_as_percent_of_their_mean_size": 100.0}, "CCSD(T) on a cluster against r²SCAN+rVV10": {"on_each_member's_sign": {"agree": 2, "disagree": 0}, "on_each_pair's_order": {"agree": 1, "disagree": 0}, "mean_difference": 0.07, "mean_absolute_difference_as_percent_of_the_mean_size": 5.5, "mean_absolute_difference_in_changes_between_members_as_percent_of_their_mean_size": 100.0}, "RPBE against r²SCAN+rVV10": {"on_each_member's_sign": {"agree": 2, "disagree": 0}, "on_each_pair's_order": {"agree": 1, "disagree": 0}, "mean_difference": -0.25, "mean_absolute_difference_as_percent_of_the_mean_size": 19.5, "mean_absolute_difference_in_changes_between_members_as_percent_of_their_mean_size": 100.0}}}]}